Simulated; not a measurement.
{"formula": "TiVMo2", "space_group": "F-43m", "property": "magnetic ground state among collinear orders", "method": {"name": "r²SCAN", "program": "dft", "known_error": "On metals of V to Ni other than oxides and halides in our tests, it told rightly whether a magnet has a net moment or is an antiferromagnet in 82 of 96, made strong magnets' net moments 14% too large on average, and gave moments to 13 of 22 that have no magnetic order. Its competing phases and elements may have used any of our builds. Put on one zero, their energies agreed within 0.13 meV per atom in nine of ten, but about one magnetic run in fifty ended in another state."}, "notes": ["The moments are spins alone, and a site's is that within a sphere whose radius is about 0.4 of its atom's shortest bond.", "A label such as Mo1 counts that element's sites, in the structure's order.", "Plain r²SCAN's moments in the antiferromagnetic metals that we tested were about right where the measured ones are large, but 1 to 2 μB too high where those are about 2 μB or less. Plain r²SCAN also gives moments, small or large, to many metals that have no magnetic order."], "caution": "Some of these results are doubtful; see the notes after them.", "structure": {"cell": {"a": 6.257}, "sites": [["Ti", "4a", 0, 0, 0], ["V", "4c", 0.25, 0.25, 0.25], ["Mo", "4b", 0.5, 0.5, 0.5], ["Mo", "4d", 0.75, 0.75, 0.75]], "relaxed_in": "r²SCAN", "starting_structure": "a calculated one from the Open Quantum Materials Database"}, "values": {"magnetic_order": "antiferromagnetic", "kind_of_order_is_decided_in_this_method": true, "net_moment_μB_per_formula_unit": 0.0, "site_moments_μB": {"Ti": [0.03, -0.03], "V": [1.31, -1.31], "Mo1": [0.16, -0.16], "Mo2": [0.08, -0.08]}, "list_of_orders": [{"order": "the ground state's order (spins opposed in half of the V–V pairs at 4.42 Å and all at 6.26 Å)", "energy_meV_per_magnetic_atom": -16.6}, {"order": "parallel spins", "energy_meV_per_magnetic_atom": 0}, {"order": "spins opposed in 2/3 of the V–V pairs at 4.42 Å and 1/3 at 6.26 Å (1.0 μB on V)", "energy_meV_per_magnetic_atom": 26}, {"order": "spins opposed in 2/3 of the V–V pairs at 4.42 Å and none at 6.26 Å (0.7 μB on V)", "energy_meV_per_magnetic_atom": 48}]}, "ground_state": {"method": "r²SCAN", "program": "dft", "energy_above_hull_meV_per_atom": 52}, "notes_on_the_results": {"notes": ["By their coarse meshes of k-points, the list's energies can be several meV off.", "Spins are opposed in half of the V–V pairs at 4.42 Å and in all at 6.26 Å. The spins form alternating (111) layers, 3.6 Å apart.", "This is the lowest state found from six collinear starts. The list's distances and energies, per V, are from rougher runs with fewer k-points, on the structure relaxed from parallel spins. With the two compared states relaxed and with the full k-points, this state lies 11.1 meV per V below parallel spins. The list leaves out the state without moments, which lies at +49.", "In its magnetic order, a distortion strains the crystal by up to 0.4%, which is averaged out in the structure that is given."]}}